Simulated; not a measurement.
{"formula": "Cs2Ce2MgSe6", "space_group": "C2/m", "property": "spin–orbit splittings at the band edges", "method": {"name": "r²SCAN with spin–orbit coupling", "program": "dft", "known_error": "In our tests on 11 semiconductors with no atom heavier than tellurium, r²SCAN's split-off energies were typically 5% under the measured ones (in Carrier and Wei, arXiv:cond-mat/0403409), while its gaps are usually too narrow, and its spin splittings have had only one test against measurement (Sakano et al., arXiv:1205.3005)."}, "notes": ["The bands, and so the gap, were made self-consistent with spin–orbit coupling, with no atom moved.", "The crystal has an inversion, which with time reversal keeps every level twofold, so no band's spins are split.", "Coordinates of k are in the reciprocal axes of the conventional cell.", "The remaining notes are on the crystal's structure and ground state.", "r²SCAN leaves the 4f electron of trivalent Ce at the Fermi level, which can make an insulator a metal. A partly filled 4f shell has several states in r²SCAN, and a calculation can end in one that is up to 0.1 eV per atom above the lowest.", "The gap in r²SCAN+rVV10 is typically 20 to 30% too narrow, by our tests."], "caution": "The crystal's structure or ground state is in some doubt; see the notes after the results.", "structure": {"cell": {"a": 7.191, "b": 12.392, "c": 8.776, "beta": 105.68}, "sites": [["Cs", "4g", 0, 0.1661, 0], ["Ce", "4h", 0, 0.3333, 0.5], ["Mg", "2c", 0, 0, 0.5], ["Se", "4i", 0.2683, 0, 0.3199], ["Se", "8j", 0.2252, 0.1643, 0.6814]], "relaxed_in": "r²SCAN+rVV10", "starting_structure": "a calculated one from the Alexandria database"}, "values": {"r²SCAN_gap_without_the_coupling_eV": 1.25, "r²SCAN_gap_with_the_coupling_eV": 1.12, "valence_top_at": "Γ", "conduction_bottom_at": "near k = (0.17, 0.17, 0.17)", "valence_spin_splitting_meV": 0, "valence_spin_splitting_coefficient_α_eV_Å": 0, "conduction_spin_splitting_meV": 0, "conduction_spin_splitting_coefficient_α_eV_Å": 0}, "ground_state": {"method": "r²SCAN+rVV10", "program": "dft", "energy_above_hull_meV_per_atom": 68, "magnetic_order": "none"}, "notes_on_the_results": {"notes": ["Without the coupling, neither edge is a threefold level that lies clear of the other bands, so no split-off energy is given.", "The remaining notes are on the crystal's structure and ground state.", "Its Ce comes out tetravalent, with no moment, which is doubtful in a compound without N, O, F or Cl: in our tests Ce was trivalent in all 30 such compounds that had a gap and a measured structure, though most of their formulas ask for that. So the real crystal, if it exists, may have moments on Ce, and then a narrower gap or none, whatever the method's usual error."]}, "run_times": {"this_property": ["r²SCAN single point, 2 runs (11 atoms): 17 s (24 k-points) and 52 s (96 k-points) on 4 vCPUs (Intel Xeon).", "r²SCAN single point with band energies (11 atoms, 24 k-points, bands at 77 k-points): 25 s on 16 vCPUs (Intel Xeon).", "r²SCAN single point with band energies (11 atoms, 24 k-points, bands at 44 k-points): 28 s on 4 vCPUs (Intel Xeon).", "r²SCAN+SOC single point with band energies (11 atoms, 24 k-points, with a search for the band edges over many further k-points): 34 s on 16 vCPUs (Intel Xeon).", "Together these used 22 vCPU-minutes."]}}